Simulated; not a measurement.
{"formula": "Y2MgPt4Zn3", "space_group": "P-4m2", "property": "optical response and colour of a metal", "method": {"name": "r²SCAN", "program": "dft", "known_error": "In our tests on 21 metals, its reflectance near 633 nm missed the measured one by 4 percentage points in the median, but by 19 to 28 in copper, TiN and AuAl₂, and in an earlier test by 38 in VN."}, "notes": ["The spectrum is that of independent particles, without local fields or spin–orbit coupling. The free electrons' damping isn't calculated, but taken as 0.1 eV. The transitions between bands are smeared by 0.1 eV, and their lifetimes, which would smooth peaks and dips, are left out.", "A reflectance is a flat surface's at normal incidence, and the colour is that of its mirror reflection in daylight. They and ε are means over polarisations. The film is free-standing and has that mean ε, and the sunlight is AM1.5G. The sphere is far smaller than the wavelength, and a value for a range is a mean over photon energy. The dip is the lowest clear local minimum from 390 to 750 nm, and its place is only rough.", "The lowest plasmon is taken as the first energy at which ε₁ rises through zero with an ε₂ under 2, or under 5 if that zero is sharp."], "values": {"unscreened_plasma_energy_of_free_electrons_eV": 5.07, "least_unscreened_plasma_energy_over_polarisations_eV": 4.97, "polarisation_of_plasmon_and_onset": "none, as they are those of the mean ε", "lowest_plasmon_eV": null, "interband_onset_eV": null, "reflectance_percent": {"450 nm": 42, "550 nm": 61, "633 nm": 62, "650 nm": 61}, "permittivity_at_633_nm": {"ε1": -6.3, "ε2": 18}, "dip_in_reflectance": {"wavelength_nm": 420, "reflectance_percent": 41}, "interband_ε2": {"0.5 eV": 56, "0.75 eV": 55, "1 eV": 28, "1.25 eV": 19, "1.5 eV": 18, "2 eV": 18, "3 eV": 8.9, "5 eV": 5.5}, "plasmonic_quality_−ε1/ε2_at_633_nm": 0.34, "colour_CIELAB": {"L*": 82, "a*": -4, "b*": 16, "C*": 16}, "sunlight_absorbed_by_an_opaque_piece_percent": 36, "daylight_through_a_10_nm_film_percent": 31, "width_of_hyperbolic_range_eV": 0.0, "absorption_of_a_small_sphere_in_water_um2_per_um3": {"400 to 700 nm": 24, "700 to 1350 nm": 5.4}, "mean_interband_ε2_from_800_to_2500_nm": 34}, "structure": {"cell": {"a": 4.036, "c": 11.262}, "sites": [["Y", "2g", 0, 0.5, 0.2629], ["Mg", "1a", 0, 0, 0], ["Pt", "1c", 0.5, 0.5, 0.5], ["Pt", "1d", 0, 0, 0.5], ["Pt", "2g", 0, 0.5, 0.8501], ["Zn", "1b", 0.5, 0.5, 0], ["Zn", "2g", 0, 0.5, 0.6321]], "relaxed_in": "r²SCAN", "starting_structure": "a calculated one from the Alexandria database"}, "ground_state": {"method": "r²SCAN", "program": "dft", "energy_above_hull_meV_per_atom": 73, "magnetic_order": "none"}, "notes_on_the_results": {"notes": ["The free electrons' plasma energy is 5.07 eV (5.1 across c and 5.0 along c). The mean ε₁ first rises through zero at 3.05 eV, but with an ε₂ of 9.0 that is too damped to count as a plasmon. The mean ε has no plasmon up to 24 eV.", "Up to 8 eV, the mean ε₂ of the transitions between bands has a local peak of 11 at 3.8 eV. It is already over 1 at 0.3 eV, the lowest energy that is looked at, so no onset is given.", "At 633 nm, depending on the polarisation, it reflects 61% across c and 63% along c, a contrast of 3 points by the unrounded values.", "The absorption of a small sphere of it in water has no strong, clear peak between 0.5 and 5 eV, but rises to 82 μm² per μm³ by 5 eV. The sphere's plasmon needs ε₁ near −3.5 and a small ε₂.", "From 2.69 eV to 3.81 eV, ε₁ is negative for one polarisation and positive for another. But to count as hyperbolic it has to be larger in size than ε₂ in both, and no such range is 0.05 eV wide. Within that stretch it comes nearest at 3.52 eV, where ε is −2.2 + 8.8i across c and 5.0 + 11i along c."]}, "run_times": {"this_property": ["r²SCAN single point with independent-particle optics (10 atoms, 324 k-points, 162-point k-mesh for the optics, 159 bands, k·p interpolation between the k-points): 2.8 min on 4 vCPUs (Intel Xeon)."]}}